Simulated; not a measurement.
{"formula": "CaSnO3", "space_group": "Cmcm", "property": "Seebeck coefficient against doping and temperature", "of": {"carriers": "electrons"}, "method": {"name": "Boltzmann equation at a constant relaxation time, on HSE06's bands with spin–orbit coupling, as our own script fitted them to its levels and r²SCAN's", "program": "The DFT code and BoltzTraP2 26.3.1", "known_error": "In our only tests with gaps over 1 eV in r²SCAN, on three oxides and TiCoSb, whose gaps reach 2.2 eV, it fell short of all 14 measured coefficients, typically by a third."}, "notes": ["BoltzTraP2 interpolated the bands from 246 k-points that symmetry leaves distinct, and misses further points near the edges by about 2 meV.", "Each mass is that of one parabolic band with as many electrons and the same conductivity or Seebeck coefficient.", "The values without an axis are for grains of all orientations side by side.", "While one sign of carrier conducts, the coefficient depends on how the relaxation time changes with energy, and not on its length. The second set of values has scattering in proportion to the density of states, which in doped crystals missed measurements by more, nearly always falling short, and sometimes had the wrong sign.", "The highest power factor is sought among the dopings of 10¹⁷ to 10²¹ per cm³ that give the coefficient the carriers' own sign, and leave the Fermi level within 0.5 eV of the gap.", "Doping only moves the Fermi level in the static crystal's bands, which is crude at 10²¹ per cm³. Phonon drag and polarons are left out, and whether the crystal can be so doped or so heated isn't calculated.", "The remaining notes are on the crystal's structure and ground state.", "The gap in r²SCAN is typically 20 to 30% too narrow, by our tests."], "caution": "Some of these results are doubtful; see the notes after them.", "values": {"net_doping_per_cm3": [1e+18, 1e+19, 1e+20, 1e+21], "seebeck_coefficient_microvolt_per_K": {"300 K": [-357, -172, -49, null], "600 K": [-448, -254, -94, null], "900 K": [-501, -306, -130, null]}, "seebeck_coefficient_with_scattering_by_density_of_states_microvolt_per_K": {"300 K": [-308, -132, -29, null], "600 K": [-398, -207, -60, null], "900 K": [-450, -255, -88, null]}, "seebeck_coefficient_by_axis_microvolt_per_K": {"a": {"300 K": [-358, -173, -50, null], "600 K": [-449, -255, -95, null], "900 K": [-503, -307, -132, null]}, "b": {"300 K": [-357, -171, -48, null], "600 K": [-446, -253, -92, null], "900 K": [-499, -303, -128, null]}, "c": {"300 K": [-357, -172, -49, null], "600 K": [-447, -254, -93, null], "900 K": [-501, -305, -130, null]}}, "conductivity_over_relaxation_time_1e18_per_ohm_m_s": {"300 K": [0.08, 0.8, 7.4, null], "600 K": [0.078, 0.77, 7.3, null], "900 K": [0.075, 0.75, 7.1, null]}, "conductivity_over_relaxation_time_by_axis_1e18_per_ohm_m_s": {"a": {"300 K": [0.096, 0.95, 9.0, null], "600 K": [0.094, 0.93, 8.9, null], "900 K": [0.091, 0.91, 8.7, null]}, "b": {"300 K": [0.077, 0.76, 7.0, null], "600 K": [0.074, 0.73, 6.8, null], "900 K": [0.071, 0.7, 6.6, null]}, "c": {"300 K": [0.069, 0.68, 6.3, null], "600 K": [0.066, 0.66, 6.2, null], "900 K": [0.064, 0.64, 6.1, null]}}, "fermi_level_above_the_conduction_band_bottom_eV": {"300 K": [-0.04, 0.03, 0.21, null], "600 K": [-0.14, -0.01, 0.2, null], "900 K": [-0.26, -0.07, 0.19, null]}, "conductivity_mass_in_electron_masses": {"300 K": [0.35, 0.35, 0.38, null], "600 K": [0.36, 0.36, 0.39, null], "900 K": [0.37, 0.38, 0.39, null]}, "seebeck_mass_in_electron_masses": {"300 K": [0.35, 0.35, 0.36, null], "600 K": [0.35, 0.35, 0.36, null], "900 K": [0.35, 0.35, 0.36, null]}, "highest_power_factor_over_relaxation_time_1e10_W_per_m_K2_s": {"300 K": 2.5, "600 K": 6.8, "900 K": 12}, "doping_at_that_power_factor_per_cm3": {"300 K": 2e+19, "600 K": 5e+19, "900 K": 9e+19}, "seebeck_coefficient_at_that_power_factor_microvolt_per_K": {"300 K": -130, "600 K": -134, "900 K": -135}, "gap_of_these_bands_eV": 4.33}, "structure": {"cell": {"a": 3.124, "b": 10.351, "c": 7.534}, "sites": [["Ca", "4c", 0, 0.2571, 0.25], ["Sn", "4a", 0, 0, 0], ["O", "4c", 0, 0.9218, 0.25], ["O", "8f", 0, 0.3699, 0.5558]], "relaxed_in": "r²SCAN", "starting_structure": "a calculated one from the Open Quantum Materials Database"}, "ground_state": {"method": "r²SCAN", "program": "dft", "energy_above_hull_meV_per_atom": 33, "magnetic_order": "none"}, "notes_on_the_results": {"notes": ["The bands are r²SCAN's, corrected by a fit to HSE06's own levels at 63 k-points. Near the edges the fit misses a point that is left out of it by about 9 meV, on average.", "The bands have a gap of 4.33 eV, against a gap of 3.34 eV in r²SCAN with spin–orbit coupling.", "Within 0.3 eV of their bottom, the conduction bands have minima at Γ (one valley). Near the valence band's top the fit misses one of HSE06's own levels by 35 meV.", "A null Seebeck coefficient at one doping is where the Fermi level would lie over 0.5 eV beyond the gap, which wasn't calculated.", "The remaining notes are on the crystal's structure and ground state.", "The crystal lies 33 meV per atom above another structure of this formula, a measured one (COD 9015404) in space group Pnma."]}, "run_times": {"this_property": ["r²SCAN+SOC single point with band energies, 6 runs (10 atoms, 96 k-points): from 10 s (bands at 29 k-points) to 24 s (bands at 68 k-points) on 16 vCPUs (Intel Xeon), summing to 96 s.", "Gaussian-process model of a hybrid's correction to the bands, 4 runs: 2 to 3 s each on 4 vCPUs (AMD EPYC), summing to 10 s.", "HSE06+SOC single point with band energies, 3 runs (10 atoms, 48 k-points, light settings): from 38 s (bands at 18 k-points) to 1.8 min (bands at 14 k-points) on 16 vCPUs, summing to 3.3 min.", "BoltzTraP2, band interpolation and Boltzmann transport (10 atoms, 12 bands, 246 irreducible k-points): 9 s on 4 vCPUs (AMD EPYC).", "BoltzTraP2, band interpolation and search for valleys (10 atoms, 12 bands, 246 irreducible k-points): 5 s on 4 vCPUs (AMD EPYC).", "Together these used 79 vCPU-minutes."]}}